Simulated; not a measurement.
{"formula": "BaIrAl4", "space_group": "Pmma", "property": "plasma frequency and Fermi velocity", "method": {"name": "r²SCAN", "program": "The DFT code and BoltzTraP2 26.3.1", "known_error": "In our tests on 28 metals, its plasma frequencies missed the measured ones by 13% in the median and were mostly too high, most of all in the magnets Fe and FeSn, at 1.7 and 2.6 times the measured."}, "notes": ["BoltzTraP2 interpolated the bands from 935 irreducible k-points. The sums over the Fermi surface are at 300 K, without spin–orbit coupling. The plasma frequency is Drude's, unscreened. All electrons are taken to have one mean free path λ, which isn't calculated. Correlations that make electrons heavier are left out."], "structure": {"cell": {"a": 7.97, "b": 4.158, "c": 7.836}, "sites": [["Ba", "2e", 0.25, 0, 0.4027], ["Ir", "2e", 0.25, 0, 0.8353], ["Al", "2a", 0, 0, 0], ["Al", "2f", 0.25, 0.5, 0.0551], ["Al", "4j", 0.073, 0.5, 0.7508]], "relaxed_in": "r²SCAN", "starting_structure": "a calculated one, made by putting other elements into a structure from the Materials Project or the Crystallography Open Database and relaxing it with the learned potential PET-OMat"}, "values": {"plasma_frequency_eV": 3.44, "rms_fermi_velocity_1e5_m_per_s": 5.31, "resistivity_times_mean_free_path_1e-16_ohm_m2": 23.3, "lowest_plasma_frequency_eV": 2.99, "highest_plasma_frequency_eV": 4.03, "resistivity_times_mean_free_path_along_best_axis_1e-16_ohm_m2": 18.2, "resistivity_times_mean_free_path_along_worst_axis_1e-16_ohm_m2": 28.2}, "ground_state": {"method": "r²SCAN", "program": "dft", "energy_above_hull_meV_per_atom": 8, "magnetic_order": "none"}, "notes_on_the_results": {"notes": ["The plasma frequency is 4.03 eV along b, 3.22 along a and 2.99 along c, with a root mean square of 3.44. On their own k-mesh, these sums have 0.35 states per eV and atom at the Fermi level.", "The resistivity times λ is 18.2 × 10⁻¹⁶ Ω m² along b, 26.0 along a and 28.2 along c, with a harmonic mean of 23.3."]}, "run_times": {"this_property": ["r²SCAN single point with band energies, 7 runs (12 atoms, 200 k-points): from 10 s (bands at 63 k-points) to 22 s (bands at 935 k-points) on 16 vCPUs (AMD EPYC), summing to 95 s.", "BoltzTraP2, band interpolation and Boltzmann transport, 4 runs (12 atoms, 6 bands): from 3 s (63 irreducible k-points) to 8 s (935 irreducible k-points) on 4 vCPUs (AMD EPYC), summing to 21 s.", "Together these used 27 vCPU-minutes."]}}